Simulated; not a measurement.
{"formula": "Ca6Ag5Si", "space_group": "Cmmm", "property": "plasma frequency and Fermi velocity", "method": {"name": "r²SCAN", "program": "The DFT code and BoltzTraP2 26.3.1", "known_error": "In our tests on 28 metals, its plasma frequencies missed the measured ones by 13% in the median and were mostly too high, most of all in the magnets Fe and FeSn, at 1.7 and 2.6 times the measured."}, "notes": ["BoltzTraP2 interpolated the bands from 3906 irreducible k-points. The sums over the Fermi surface are at 300 K, without spin–orbit coupling. The plasma frequency is Drude's, unscreened. All electrons are taken to have one mean free path λ, which isn't calculated. Correlations that make electrons heavier are left out."], "values": {"plasma_frequency_eV": 3.84, "rms_fermi_velocity_1e5_m_per_s": 5.09, "resistivity_times_mean_free_path_1e-16_ohm_m2": 18.7, "lowest_plasma_frequency_eV": 3.78, "highest_plasma_frequency_eV": 3.88, "resistivity_times_mean_free_path_along_best_axis_1e-16_ohm_m2": 18.3, "resistivity_times_mean_free_path_along_worst_axis_1e-16_ohm_m2": 19.2}, "structure": {"cell": {"a": 5.125, "b": 15.422, "c": 7.474}, "sites": [["Ca", "4k", 0, 0, 0.2581], ["Ca", "8n", 0, 0.3376, 0.2536], ["Ag", "2b", 0.5, 0, 0], ["Ag", "4i", 0, 0.1672, 0], ["Ag", "4j", 0, 0.1718, 0.5], ["Si", "2c", 0.5, 0, 0.5]], "relaxed_in": "r²SCAN", "starting_structure": "a calculated one from the Alexandria database"}, "ground_state": {"method": "r²SCAN", "program": "dft", "energy_above_hull_meV_per_atom": 42, "magnetic_order": "none"}, "notes_on_the_results": {"notes": ["The plasma frequency is 3.88 eV along a, 3.87 along c and 3.78 along b, with a root mean square of 3.84. On their own k-mesh, these sums have 0.54 states per eV and atom at the Fermi level.", "The resistivity times λ is 18.3 × 10⁻¹⁶ Ω m² along a, 18.6 along c and 19.2 along b, with a harmonic mean of 18.7.", "The remaining notes are on the crystal's structure and ground state.", "The crystal's relaxation began in space group P2/m with 12 atoms in the primitive cell, and ended within 0.03 Å of the higher symmetry of space group Cmmm."]}, "run_times": {"this_property": ["r²SCAN single point with band energies, 13 runs (12 atoms, 144 k-points): from 14 s (bands at 84 k-points) to 54 s (bands at 977 k-points) on 16 vCPUs (AMD EPYC), summing to 6.0 min.", "BoltzTraP2, band interpolation and Boltzmann transport, 4 runs (12 atoms, 7 bands): from 3 s (84 irreducible k-points) to 11 s (1,418 irreducible k-points) on 4 vCPUs (Intel Xeon), summing to 24 s.", "BoltzTraP2, band interpolation and Boltzmann transport (12 atoms, 7 bands, 3,906 irreducible k-points): 42 s on 32 vCPUs (AMD EPYC).", "Together these used 2.0 vCPU-hours."]}}